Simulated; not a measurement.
{"conductor": "NiAl (CsCl type)", "grain_boundary": "asymmetric 43.1° boundary (3 -15 5)/(13 -9 3) (Σ37)", "series": ["Asymmetric high-angle grain boundaries in NiAl (CsCl type)", "The asymmetric 43.1° boundary (3 -15 5)/(13 -9 3) (Σ37) in cubic conductors"], "method_of_the_energies": "Plane-wave PAW DFT in our DFT code, at 0 K, without vibrations or spin–orbit coupling. The periodic cell has 350 atoms, and two boundaries about 16 Å apart, which an inversion makes alike. r²SCAN relaxed its atoms (to 0.015 eV/Å, on a coarser mesh, and without the program's test for saddles) and its third vector. The energies are single points on a mesh of 16 k-points in the whole zone, in a single layer along the normal, with a Gaussian smearing of 0.15 eV extrapolated to none, and with the search for lower electronic states on. Those in PBEsol and RPBE are on r²SCAN's structures, scaled evenly to each method's own bulk volume. The plane waves fade out smoothly around 480 eV in r²SCAN, 450 eV in PBEsol and 450 eV in RPBE. The boundary's energy is the excess over the perfect crystal, on the same k-points in the plane, so that much of their error cancels.", "method_of_the_resistance": "Landauer transmission at zero bias between two semi-infinite perfect crystals, from plane-wave PAW DFT in our DFT code, in r²SCAN, PBEsol and LAK (the meta-GGA of Lebeda, Aschebrock and Kümmel), all on one structure. The junction's potential comes from a slab of 514 atoms, with about 15 Å or more of each crystal, k-points that span 38 Å or more, a Gaussian smearing of 0.1 eV and no search for lower electronic states. Each crystal's potential comes from a bulk run of its own. The plane waves fade out smoothly around 480 eV in r²SCAN, 360 eV in PBEsol and 570 eV in LAK. The conductance per area, G, is averaged over the electrons' energies at 300 K, with the atoms at rest, and is summed over 42 inequivalent k-points in r²SCAN, on a fixed mesh of 10×8. With G₁ and G₂ the perfect crystals' ballistic conductances, the specific resistance is 1/G − (1/G₁ + 1/G₂)/2, a formula that takes the arriving electrons' directions to be randomised. 1 fΩ m² is 10⁻¹⁵ Ω m². The junction is one boundary of the periodic cell, cut midway to the next on each side, and not relaxed again. The program's second, refined self-consistent run was left out.", "structure_found_by": "Learned potentials only proposed the structures. 4 independent searches, and one more from their best, made 10,548 trials on the learned NEP89 and PET-MAD-XS, many with annealing, that varied the grains' slide and the boundary's number of atoms, and exchanged unlike atoms, at the crystal's own composition. The learned PET-MAD ranked the best, and another learned potential annealed the lowest again. r²SCAN relaxed 18 candidates, and this is the lowest that ended soundly, as the relaxation's mesh ranked them. No larger repeat was tried, and the search kept the boundary to a layer about 10 Å thick.", "tests": "These tests began from our usual meshes, which have a single layer of k-points along the normal. We tested one randomly drawn high-angle boundary in each of nine conductors, in r²SCAN. Grains about 1.7 times as thick changed the energy by at most 3%. Outside MoSi2, they changed the resistance by 4% in Cu and by under 2% in the rest. In six, 18 Å of each crystal in place of 11, and a finer sum over k-points, each changed the resistance by under 1%. MoSi2's changed by 7% with a longer slab and by 2% with a finer sum. Searches twice as long, from other seeds, changed the energy by at most 1.9% for eight boundaries in elemental metals and eight in compounds, but two of their resistances by 5 and 9%. For one boundary each in CoAl, RhAl, IrAl, NiSi and NiSi2, 22 Å of each crystal in place of 15 changed the resistance by at most 0.4%, though a crystal's potential had strayed by up to 0.5 eV. On 15 ordered grain boundaries in 11 conductors, 25 Å of each crystal in the slab changed the resistance by at most 0.5%. As a second code, SIESTA with TBtrans repeated 21 of our smaller general boundaries and faults in PBEsol, on the same structures and by the same formula. Of those, 9 had guests, and all were drawn at random. Our DFT code's whole resistance differed from SIESTA's by a median 0.9%, and by at most 19%.", "lab_check": "We found no usable measurement of the resistance of a boundary or fault in such a compound. On elemental metals' clean boundaries this method missed its lab check, as in earlier studies, since real polycrystals resisted up to several times as much. These energies haven't been compared with measurements.", "geometry": {"chosen": "At random, from the boundaries with unlike planes on the two sides that fit a small periodic cell, are turned by over 15° and lie over 10° from a symmetric one, leaving out those near Σ3 to Σ11. It stands for a general boundary, but isn't a draw from a real film's.", "lower grain": {"plane": "(3 -15 5)", "along_x": "[0 -1 -3]"}, "upper grain": {"plane": "(13 -9 3)", "along_x": "[0 -1 -3]"}, "disorientation_deg": 43.1, "that_smallest_equivalent_rotation's_axis_from_the_boundary's_normal_deg": 90, "sigma": 37, "largest_strain_of_either_grain_in_the_plane_percent": 0.0, "r²SCAN_lattice_constants_A": [2.864, 2.864, 2.864]}, "doubts": ["Some of these results are doubtful; see the notes after them."], "energy_J_m2": {"r²SCAN": 1.38, "PBEsol": 1.27, "RPBE": 1.14}, "resistance": {"r²SCAN": {"specific_resistance_fOhm_m2": 0.945, "conductance_per_fOhm_m2": 0.5208, "perfect_crystal's_ballistic_conductance_per_fOhm_m2": {"lower grain": 1.01, "upper grain": 1.04}, "percent_of_channels_reflected": {"lower grain": 48.4, "upper grain": 50.0}, "percent_that_must_reflect_for_want_of_a_channel_at_the_same_wavevector_of_this_cell": {"lower grain": 3.0, "upper grain": 5.0}, "change_in_the_resistance_on_every_other_k_point_percent": -0.1}, "PBEsol": {"specific_resistance_fOhm_m2": 0.912, "conductance_per_fOhm_m2": 0.5307, "perfect_crystal's_ballistic_conductance_per_fOhm_m2": {"lower grain": 1.01, "upper grain": 1.04}, "percent_of_channels_reflected": {"lower grain": 47.6, "upper grain": 49.2}, "percent_that_must_reflect_for_want_of_a_channel_at_the_same_wavevector_of_this_cell": {"lower grain": 3.0, "upper grain": 5.0}, "change_in_the_resistance_on_every_other_k_point_percent": 0.6}, "LAK": {"specific_resistance_fOhm_m2": 0.991, "conductance_per_fOhm_m2": 0.5079, "perfect_crystal's_ballistic_conductance_per_fOhm_m2": {"lower grain": 1.01, "upper grain": 1.04}, "percent_of_channels_reflected": {"lower grain": 49.6, "upper grain": 51.1}, "percent_that_must_reflect_for_want_of_a_channel_at_the_same_wavevector_of_this_cell": {"lower grain": 2.0, "upper grain": 5.0}, "change_in_the_resistance_on_every_other_k_point_percent": -0.7}}, "its_range_across_methods_as_percent_of_their_mean": 8.3, "resistivity_that_one_such_boundary_across_a_line_every_10_nm_would_add_uOhm_cm": {"r²SCAN": 9.45, "PBEsol": 9.12, "LAK": 9.91}, "resistance_over_that_of_a_wall_that_scatters_every_electron_at_random": {"r²SCAN": 0.97, "PBEsol": 0.94, "LAK": 1.0}, "copper_by_the_same_methods": {"of": "the same boundary", "specific_resistance_fOhm_m2": {"r²SCAN": 0.206, "PBEsol": 0.205, "LAK": 0.211}, "this_one's_over_that": {"r²SCAN": 4.6, "PBEsol": 4.4, "LAK": 4.7}}, "another_form_of_this_boundary": {"about": "In r²SCAN, the highest form on which one of the searches ended, as the relaxation's mesh ranked them.", "energy_J_m2": 1.41, "specific_resistance_fOhm_m2": 0.921}, "the_boundary": {"about": "In r²SCAN, against the perfect crystal with as many atoms. An atom is disturbed if its dozen or so nearest neighbours lie, as a root mean square, over 0.25 Å from their places on either side, where one of the wrong element counts as missing.", "repeat's_area_A2": 132.0, "excess_volume_A3_per_A2": 0.41, "disturbed_atoms_per_nm2": 52.3, "thickness_of_their_layer_A": 7.8, "change_in_pairs_within_2.67_A_per_nm2": {"Al–Al": 3.0, "Al–Ni": -40.9, "Ni–Ni": 17.4}, "shortest_distances_A": {"Al–Al": {"here": 2.59, "in_the_bulk": 2.86}, "Al–Ni": {"here": 2.3, "in_the_bulk": 2.48}, "Ni–Ni": {"here": 2.26, "in_the_bulk": 2.86}}, "roomiest_hole's_distance_to_its_atoms_A": {"here": 2.09, "in_the_bulk": 1.6}}, "structure": {"repeat_in_the_plane_A": [[9.056, 0.0, 0.0], [-0.9056, 14.5743, 0.0]], "lower_crystal": {"fills_the_heights_below_A": -0.044, "vectors_A": [[-9.056, 0.0, 0.0], [0.9056, -14.5743, 0.0], [2.7168, 5.796, 0.1779]], "atoms_A": [["Ni", 1.811, -1.576, 0.623], ["Al", 0.0, 0.0, 0.0]]}, "atoms_between_A": [["Al", 0.0, 0.0, 0.0], ["Ni", 0.887, 10.174, 0.102], ["Al", 2.722, 5.816, 0.191], ["Ni", 4.53, 1.417, 0.273], ["Al", 5.433, 11.575, 0.34], ["Ni", 7.259, 7.209, 0.473], ["Al", 0.017, 2.814, 0.533], ["Ni", 0.898, 12.974, 0.622], ["Al", 2.72, 8.601, 0.705], ["Ni", 4.533, 4.241, 0.833], ["Al", 5.445, 14.396, 0.879], ["Ni", 7.234, 10.009, 0.985], ["Al", 0.015, 5.639, 1.068], ["Ni", 1.828, 1.227, 1.177], ["Al", 2.722, 11.393, 1.223], ["Ni", 4.548, 7.051, 1.383], ["Al", 6.354, 2.648, 1.411], ["Ni", 7.237, 12.799, 1.525], ["Al", -0.002, 8.459, 1.626], ["Ni", 1.823, 4.072, 1.723], ["Al", 2.732, 14.207, 1.741], ["Ni", 4.544, 9.834, 1.871], ["Al", 6.357, 5.473, 1.95], ["Ni", 8.155, 1.049, 2.068], ["Al", -0.014, 11.229, 2.161], ["Ni", 1.812, 6.905, 2.256], ["Al", 3.624, 2.497, 2.299], ["Ni", 4.541, 12.625, 2.397], ["Al", 6.348, 8.299, 2.529], ["Ni", 8.174, 3.878, 2.572], ["Al", -0.007, 14.031, 2.641], ["Ni", 1.828, 9.67, 2.785], ["Al", 3.623, 5.334, 2.865], ["Ni", 5.441, 0.878, 2.906], ["Al", 6.337, 11.064, 3.056], ["Ni", 8.165, 6.728, 3.12], ["Al", 0.901, 2.318, 3.19], ["Ni", 1.838, 12.449, 3.253], ["Al", 3.634, 8.11, 3.422], ["Ni", 5.438, 3.727, 3.431], ["Al", 6.32, 13.856, 3.56], ["Ni", 2.748, 0.711, 3.721], ["Al", 0.911, 5.141, 3.731], ["Ni", 8.115, 9.528, 3.77], ["Al", 3.627, 10.904, 3.914], ["Ni", 5.47, 6.562, 4.013], ["Al", 7.241, 2.147, 4.063], ["Ni", 8.122, 12.287, 4.23], ["Al", 0.902, 7.973, 4.328], ["Ni", 2.694, 3.62, 4.351], ["Al", 3.633, 13.705, 4.419], ["Al", 7.25, 4.925, 4.559], ["Ni", 9.009, 0.538, 4.634], ["Ni", 5.42, 9.387, 4.651], ["Al", 0.911, 10.722, 4.827], ["Al", 4.538, 1.983, 4.878], ["Ni", 2.675, 6.378, 4.974], ["Ni", 5.4, 12.078, 5.121], ["Al", 0.957, 13.585, 5.207], ["Al", 7.235, 7.802, 5.23], ["Ni", -0.019, 3.431, 5.284], ["Ni", 2.754, 9.206, 5.455], ["Al", 4.517, 4.816, 5.47], ["Ni", 6.307, 0.408, 5.566], ["Ni", -0.059, 6.182, 5.629], ["Al", 1.84, 1.808, 5.694], ["Al", 7.253, 10.583, 5.952], ["Ni", 2.761, 11.954, 5.98], ["Ni", 6.28, 3.215, 6.081], ["Al", 4.564, 7.578, 6.09], ["Al", 7.191, 13.337, 6.272], ["Ni", 3.626, 0.315, 6.344], ["Ni", -0.046, 8.945, 6.446], ["Ni", 6.369, 5.965, 6.46], ["Al", 1.712, 4.79, 6.677], ["Al", 8.055, 1.654, 6.694], ["Ni", 0.164, 11.994, 6.712], ["Ni", 3.633, 3.068, 6.815], ["Al", 4.516, 10.344, 6.853], ["Ni", 0.818, 0.124, 7.029], ["Al", 1.937, 7.574, 7.033], ["Al", 4.565, 13.251, 7.083], ["Al", 8.087, 4.371, 7.525], ["Al", 1.687, 10.311, 7.541], ["Ni", 3.771, 5.784, 7.57], ["Ni", 0.962, 2.734, 7.612], ["Al", 5.328, 1.34, 7.715], ["Ni", -0.078, 6.575, 7.926], ["Al", 2.024, 13.286, 7.927], ["Al", 7.25, 8.351, 8.213], ["Ni", 6.471, 14.515, 8.299], ["Al", 5.424, 3.962, 8.309], ["Ni", 8.036, 10.653, 8.391], ["Ni", 6.472, 6.105, 8.714], ["Al", -0.428, 13.178, 8.769], ["Ni", 1.949, 0.855, 8.922], ["Al", 4.559, 7.597, 8.94], ["Al", 2.829, 3.328, 8.962], ["Al", 6.225, 12.15, 9.017], ["Ni", 0.527, 8.693, 9.036], ["Ni", 5.447, 9.871, 9.069], ["Al", 8.679, 2.017, 9.377], ["Ni", 4.338, 13.831, 9.448], ["Ni", 0.741, 4.522, 9.448], ["Ni", 2.872, 9.258, 9.47], ["Al", 1.931, 6.702, 9.474], ["Al", 3.594, 11.538, 9.528], ["Ni", 6.275, 1.625, 9.874], ["Ni", 7.23, 3.987, 10.031], ["Al", 0.876, 10.877, 10.098], ["Al", 8.276, 6.373, 10.145], ["Ni", 1.79, 13.226, 10.286], ["Al", 3.791, 0.956, 10.381], ["Al", 7.341, 10.002, 10.618], ["Ni", 4.584, 3.234, 10.635], ["Al", 5.344, 5.507, 10.657], ["Ni", 6.277, 7.788, 10.699], ["Ni", 8.099, 12.349, 10.873], ["Ni", 1.786, 2.448, 10.974], ["Al", 0.908, 0.166, 10.986], ["Al", 6.294, 14.125, 11.06], ["Al", 2.71, 4.748, 11.196], ["Al", 4.502, 9.4, 11.25], ["Ni", 3.564, 7.119, 11.257], ["Ni", 5.433, 11.697, 11.284], ["Al", 1.698, 8.673, 11.591], ["Ni", 8.145, 1.753, 11.674], ["Al", -0.003, 4.025, 11.693], ["Ni", 0.963, 6.309, 11.803], ["Ni", 2.676, 10.995, 11.813], ["Al", 3.652, 13.292, 11.866], ["Ni", 5.467, 1.038, 12.151], ["Al", 6.373, 3.316, 12.214], ["Ni", 7.269, 5.662, 12.271], ["Al", 8.159, 7.94, 12.345], ["Ni", -0.017, 10.273, 12.42], ["Al", 0.888, 12.563, 12.481], ["Ni", 2.762, 0.27, 12.583], ["Al", 3.608, 2.575, 12.752], ["Ni", 4.532, 4.88, 12.86], ["Ni", 6.344, 9.485, 12.867], ["Al", 5.416, 7.198, 12.913], ["Al", 7.194, 11.799, 13.018], ["Ni", 8.045, 14.097, 13.067], ["Al", 0.916, 1.834, 13.261], ["Ni", 1.797, 4.135, 13.392], ["Ni", 3.571, 8.779, 13.44], ["Al", 2.716, 6.457, 13.475], ["Al", 4.513, 11.084, 13.51], ["Ni", 5.422, 13.414, 13.539], ["Al", 7.244, 1.124, 13.813], ["Ni", 8.16, 3.412, 13.924], ["Ni", 0.914, 8.084, 13.957], ["Al", 0.002, 5.739, 13.997], ["Al", 1.804, 10.372, 14.055], ["Ni", 2.725, 12.67, 14.123], ["Al", 4.528, 0.402, 14.29], ["Ni", 5.446, 2.709, 14.446], ["Al", 6.356, 5.011, 14.514], ["Ni", 7.235, 7.311, 14.583], ["Al", 8.125, 9.622, 14.617], ["Ni", -0.026, 11.939, 14.679], ["Al", 0.879, 14.24, 14.778], ["Ni", 2.702, 1.971, 14.967], ["Al", 3.62, 4.272, 15.068], ["Ni", 4.526, 6.567, 15.124], ["Al", 5.411, 8.895, 15.141], ["Ni", 6.304, 11.199, 15.224], ["Al", 7.219, 13.507, 15.317], ["Ni", -0.001, 1.227, 15.499], ["Al", 0.899, 3.539, 15.612], ["Ni", 1.805, 5.854, 15.707], ["Al", 2.699, 8.16, 15.716], ["Ni", 3.606, 10.48, 15.744], ["Al", 4.515, 12.789, 15.818], ["Ni", 6.33, 0.514, 15.984]], "upper_crystal": {"fills_the_heights_above_A": 16.029, "vectors_A": [[-9.056, 0.0, 0.0], [0.9056, -14.5743, 0.0], [1.8112, 4.6143, 0.1779]], "atoms_A": [["Ni", 6.33, 0.514, 15.984], ["Al", 4.519, 2.09, 16.607]]}}, "notes_on_the_results": {"doubts": ["In PBEsol: a crystal's potential in the slab strays from its bulk's by over 0.15 eV somewhere, so the slab may be too short."]}, "run_times": ["r²SCAN relaxation of the bulk, in our DFT code (2 atoms): 6 s on 16 vCPUs (AMD EPYC).", "search for the boundary's low forms, on the learned potentials NEP89, PET-MAD-XS and PET-MAD, 5 runs: 8,297 to 8,390 s each on 32 vCPUs (AMD EPYC, Intel Xeon).", "anneals by molecular dynamics, and relaxations with a learned potential, and not DFT, 3 runs (338 to 368 atoms): 636 to 743 s each on one shared H100.", "r²SCAN relaxation of a form of the boundary, in our DFT code, 15 runs (338 to 368 atoms): 13 to 21 s each on one H100.", "r²SCAN single points of the grains' perfect crystals, in our DFT code (2 atoms): 7 s on one H100.", "r²SCAN relaxation of a form of the boundary, in our DFT code, 3 runs (350 to 364 atoms): 406 to 859 s each on 16 vCPUs (AMD EPYC 9755, Intel Xeon 6975P-C).", "r²SCAN single point of the bicrystal, in our DFT code, 2 runs (340 to 350 atoms): 1,619 to 1,685 s each on 32 vCPUs (AMD EPYC).", "r²SCAN single points of the grains' perfect crystals, in our DFT code (2 atoms): 67 s on 16 vCPUs (AMD EPYC 9755).", "PBEsol relaxation of the bulk, in our DFT code (2 atoms): 6 s on 16 vCPUs (AMD EPYC).", "PBEsol single point of the bicrystal, in our DFT code (350 atoms): 1,710 s on 32 vCPUs (Intel Xeon).", "PBEsol single points of the grains' perfect crystals, in our DFT code (2 atoms): 36 s on 16 vCPUs (AMD EPYC 9755).", "RPBE relaxation of the bulk, in our DFT code (2 atoms): 6 s on 16 vCPUs (AMD EPYC).", "RPBE single point of the bicrystal, in our DFT code (350 atoms): 826 s on 32 vCPUs (Intel Xeon).", "RPBE single points of the grains' perfect crystals, in our DFT code (2 atoms): 54 s on 16 vCPUs (AMD EPYC 9755).", "r²SCAN transmission in our DFT code, 2 runs (509 to 514 atoms): 404 to 420 s each on one H100.", "PBEsol transmission in our DFT code (514 atoms): 287 s on one H100.", "LAK transmission in our DFT code (514 atoms): 926 s on one H100."]}